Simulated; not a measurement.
{"formula": "Bi4VTe7", "space_group": "P-3m1", "property": "lattice thermal conductivity", "of": {"temperature_K": 600}, "method": {"name": "the phonons' Boltzmann equation with three-phonon, four-phonon and isotope scattering but none by spins, and wave-like tunnelling between branches, on forces from r²SCAN+rVV10", "program": "The DFT code, phono3py 4.13 and FourPhonon 1.3, with our own scripts for the force constants", "known_error": "In our tests near 300 K, some in PBEsol, crystals that were too anharmonic for this method or had imaginary modes came out at 0.3 to 4 times the measured value."}, "notes": ["The crystal is taken as perfectly ordered, and any mixing of its elements on one kind of site, as in a solid solution, would usually lower the conductivity, and greatly if their masses differ widely.", "The forces are those of the ferromagnetic state that was calculated, at 0 K. Heat that the spins carry is left out, and so is their scattering of phonons. That scattering would lower the lattice's part, above all where the spins are disordered. In our test at 300 K, MnF₂, MnO and MnTe, and NiO and Fe₂O₃ with a U, came out at 0.7 to 1.4 times their measured conductivities, but Cr₂O₃ at 3.4 times.", "An element's sites are numbered in the order in which the structure lists them.", "Wavevectors q are in the reciprocal axes of the conventional cell.", "The vibrations are calculated without spin–orbit coupling, which can shift them with such heavy atoms.", "The remaining notes are on the crystal's structure and ground state.", "Without spin–orbit coupling, the gap in r²SCAN+rVV10 of a compound of Pb, Bi or Po can be far wider than the real one, as it is in PbTe and Bi₂Te₃.", "With spin–orbit coupling a gap in r²SCAN+rVV10 is usually too narrow, so it needn't be nearer the real one than the gap without.", "r²SCAN+rVV10 can choose the wrong magnetic order, or give one to a crystal that really has none."], "caution": "Some of these results are doubtful; see the notes after them.", "structure": {"cell": {"a": 4.337, "c": 24.311}, "sites": [["Bi", "2d", "1/3", "2/3", 0.1478], ["Bi", "2d", "1/3", "2/3", 0.4151], ["V", "1a", 0, 0, 0], ["Te", "1b", 0, 0, 0.5], ["Te", "2c", 0, 0, 0.2185], ["Te", "2d", "1/3", "2/3", 0.6564], ["Te", "2d", "1/3", "2/3", 0.9401]], "relaxed_in": "r²SCAN+rVV10", "starting_structure": "a calculated one from the Open Quantum Materials Database"}, "values": {"conductivity_W_per_m_K": null}, "ground_state": {"method": "r²SCAN+rVV10", "program": "dft", "energy_above_hull_meV_per_atom": 23, "magnetic_order": "ferromagnetic", "kind_of_order_is_decided_in_this_method": false}, "notes_on_the_results": {"notes": ["The conductivity isn't settled, since in displacements as large as thermal motion's at 600 K the cubic forces are 30.2% of the harmonic ones, and we trust force constants of the lattice at rest only up to 30%. Its phonons' widths are on average 4.8% of their frequencies. The fitted force constants give no imaginary phonon.", "The solution itself came to 0.77 W/(m K), as a mean over directions. That and the figures below may be far off, and count as no values. In our tests, crystals that were too anharmonic mostly came out at 0.4 to 0.9 times their measured conductivities, but CuI at 4 times. The force constants were fitted to the forces in 90 randomly displaced supercells, with Born charges found by perturbation theory with PBEsol+U, on the crystal as relaxed in that, with a U of 2.4 eV on V.", "By direction, the solution came to 1.01 W/(m K) in the plane of a and b, and 0.29 along c. The lowest isn't settled, since much of it is tunnelling between modes, which this method overestimates across weakly bound layers or chains.", "The heat capacity is 1.25 MJ/(m³ K). In displacements as large as classical thermal motion's, the cubic forces are 30% of the harmonic ones. The strongest bonds set that figure, which says little of a loosely held atom. Over all the modes, most of which carry little heat, the phonons' widths are on average 4.8% of their frequencies. Four-phonon collisions make 14% of the scattering of those that carry the heat.", "Half of the heat is carried by phonons below 26 cm⁻¹, and nine tenths below 76, in a spectrum that reaches 185. Half is carried by free paths of over 13 nm, in modes that hold 1.5% of the heat capacity. Half is carried by phonons that are faster than 1.2 km/s, and half by those that live longer than 10 ps. These medians follow whichever modes still carry the heat, so more scattering can raise them.", "By frequency, in steps of 20 cm⁻¹ from zero, the shares of the heat are 37, 35, 16, 3, 4 and 3%, with 3% above 120. By branch, counted from the lowest at each wavevector, the first 6 carry 17, 16, 11, 6, 16 and 7%, and the other 30 together 27%.", "These are the 8 modes with the largest shares of the heat on this mesh of 675 wavevectors, each with its number of equivalent wavevectors, its frequency, speed and lifetime, and their joint share: branch 5 at q = (0, 1/15, 1/3), ×6, 19 cm⁻¹, 2.4 km/s, 38 ps, 5.3%; branch 5 at q = (1/15, 0, 0), ×6, 18 cm⁻¹, 2.7 km/s, 20 ps, 4.4%; branch 2 at q = (1/15, 0, 0), ×6, 11 cm⁻¹, 1.8 km/s, 36 ps, 3.3%; branch 2 at q = (1/15, 0, 1/3), ×6, 10 cm⁻¹, 1.3 km/s, 74 ps, 3.1%; branch 1 at q = (1/15, 0, 0), ×6, 9 cm⁻¹, 1.7 km/s, 30 ps, 2.6%; branch 1 at q = (1/15, 0, 1/3), ×6, 10 cm⁻¹, 1.2 km/s, 72 ps, 2.4%; branch 3 at q = (0, 0, 1/3), ×2, 10 cm⁻¹, 2.1 km/s, 64 ps, 2.2%; branch 5 at q = (1/15, 0, 1/3), ×6, 21 cm⁻¹, 2.3 km/s, 15 ps, 1.9%. The modes nearest Γ also stand for the longer waves that the mesh misses, so their shares, and those of the lowest frequencies, depend on the mesh.", "It would be 16% higher without four-phonon scattering, the same with one isotope of each element, and 3% lower by relaxation times, which treat every collision as resisting the flow. Tunnelling between modes gives 16% of it, or 0.13 W/(m K), which is left out of the shares of the heat above. Our own correction for the longest sound waves, which phono3py's mesh samples poorly, gives 9% of the conductivity. In grains of 100 nm, whose walls scatter every phonon, it is 0.64 W/(m K), or 83% as much. That includes 0.13 W/(m K) of tunnelling, which was calculated again with the walls' scattering added to the modes' widths. Of the heat in those grains, tunnelling aside, half is carried below 31 cm⁻¹ and nine tenths below 87, and the lowest three branches carry 41%. Tunnelling isn't calculated again for the mean values without four-phonon scattering and with one isotope of each element, but is held at 0.13 W/(m K).", "By the fitted force constants, the lowest optical mode at Γ is 14 cm⁻¹, moving the atoms mostly perpendicular to c, with 56% of its kinetic energy on Bi (33% on Bi2 and 23% on Bi1) and 42% on Te (15% on Te3 and 10% on Te2); and the lowest mode of the waves that double the cell, at A, is 9 cm⁻¹, moving the atoms mostly perpendicular to c, with 48% of its kinetic energy on Te (25% on Te2 and 24% on Te4) and 47% on Bi (47% on Bi1). Under 40 cm⁻¹ the fit can be off by tens of cm⁻¹, and can hide a weak instability. A mode can be low because its atoms are heavy, so these shares needn't show which atom is held most loosely.", "At 600 K its phonons are strongly damped. Heat then also shifts their frequencies, which is left out, and can change the value by a third or more.", "A separate calculation of its harmonic spectrum, by frozen waves, found no imaginary mode at its own wavevectors.", "The remaining notes are on the crystal's structure and ground state.", "The magnetic order is undecided, since the lowest states are too close to rank with confidence."]}, "run_times": {"this_property": ["Drawing of randomly displaced supercells: 1 s on 4 vCPUs (Intel Xeon).", "r²SCAN+rVV10 single point, 94 runs (spin-polarised): from 25 s (36 atoms, 8 k-points) to 2.0 min (60 atoms, 12 k-points) on 16 vCPUs (AMD EPYC), summing to 67 min.", "PBEsol+U single point, 4 runs (12 atoms, spin-polarised): from 7 s (25 k-points, light settings) to 34 s (200 k-points) on 4 vCPUs (AMD EPYC), summing to 62 s.", "PBEsol+U relaxation, 2 runs (12 atoms, spin-polarised): 17 s (98 k-points, 7 steps) and 18 s (144 k-points, 4 steps) on 16 vCPUs (AMD EPYC).", "PBEsol+U search for the lowest filling of the orbitals (12 atoms, 16 k-points, spin-polarised, light settings): 14 s on 4 vCPUs (AMD EPYC).", "PBEsol+U single point with band energies (12 atoms, 144 k-points, bands at 71 k-points, spin-polarised): 27 s on 16 vCPUs (AMD EPYC).", "PBEsol+U single point with band energies (12 atoms, 144 k-points, bands at 8 k-points, spin-polarised): 28 s on 4 vCPUs (AMD EPYC).", "PBEsol+U DFPT permittivity and Born charges with their ground state (12 atoms, 144 k-points, further k-points of its own for the field's response, spin-polarised): 3.6 min on 16 vCPUs (AMD EPYC).", "phono3py and FourPhonon, phonon Boltzmann transport with three-phonon scattering and randomly sampled four-phonon processes, after a fit of force constants to given forces (12 atoms, 675 three-phonon q-points): 7.0 min on 16 vCPUs (Intel Xeon).", "Together these used 21 vCPU-hours."]}}